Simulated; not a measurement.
{"formula": "SrPd3Zn9", "space_group": "C2/m", "property": "orbital make-up of the electronic states", "method": {"name": "r²SCAN, with Löwdin's projections of the states", "program": "our DFT code", "known_error": "In our tests on 61 crystals, our DFT code and VASP agreed within 0.05 eV on a centre and 1 point on a share nine times in ten, but another choice of orbitals often changes a share by 10 to 60% of itself, and typically moves a centre by 0.1 eV, or by 0.3 for an early metal's d and 0.7 for a metal's p."}, "notes": ["Our DFT code projects the states on free atoms' orbitals, made orthogonal by Löwdin's method, and our own script averages over energy, so counts and shares are approximate.", "A shell's centre is the mean energy of the middle 80% of its filled states, over all its element's atoms, and its marks are the means around their 10% and 90% points. Its count includes its share of the bonds, so a formally empty shell has one too.", "In our tests against measurement (in arXiv:1505.05245 and arXiv:2007.11150), r²SCAN put the d states of Zn and Cd 1.6 to 3.2 eV too high.", "Energies are from the Fermi level, and states are counted down to −12 eV, or −17 for Zn 3d. A shell may have gaps between its marks, so its centre is a mean and needn't be a level. Weight in a distant band can pull a mark far out, and the centre too.", "Densities of states are of both spins, and are converged to about 5%, except beside narrow peaks and in dips. Those at the Fermi level are averaged over about 0.1 eV, so beside a steep edge they take in its tail.", "The empty d shell of Sr is projected on for the shares, and not for the counts.", "The d shell of Sr is wide enough to take in part of the neighbours' states, so its weight at the Fermi level can be too high."], "caution": "Some of these results are doubtful; see the notes after them.", "values": {"filled_shells": {"Pd 4d": {"electrons_per_atom": 9.6, "centre_eV": -3.45, "lower_mark_eV": -5.3, "upper_mark_eV": -2.0}, "Zn 3d": {"electrons_per_atom": 10.0, "centre_eV": -7.55, "lower_mark_eV": -8.1, "upper_mark_eV": -7.1}}, "states_at_the_fermi_level_per_eV_per_atom": 0.37, "mean_states_per_eV_per_atom_in_ranges_from_the_fermi_level": {"−1.5 to 0 eV": 0.32, "−0.3 to 0 eV": 0.37, "0 to 0.3 eV": 0.36, "0 to 1.5 eV": 0.33}, "shares_at_the_fermi_level_percent": {"Sr 4d": 16, "Pd 4d": 12, "Zn 3d": 1, "the rest": 70}, "states_at_the_fermi_level_per_eV_per_atom_of_its_element": {"Sr 4d": 0.75, "Pd 4d": 0.2, "Zn 3d": 0.008}}, "structure": {"cell": {"a": 5.298, "b": 12.513, "c": 6.788, "beta": 111.04}, "sites": [["Sr", "2a", 0, 0, 0], ["Pd", "2c", 0, 0, 0.5], ["Pd", "4e", 0.25, 0.25, 0], ["Zn", "2d", 0, 0.5, 0.5], ["Zn", "8j", 0.1078, 0.386, 0.2283], ["Zn", "8j", 0.1518, 0.1797, 0.3479]], "relaxed_in": "r²SCAN", "starting_structure": "a calculated one from the Alexandria database"}, "ground_state": {"method": "r²SCAN", "program": "our DFT code", "energy_above_hull_meV_per_atom": 56, "magnetic_order": "none"}, "notes_on_the_results": {"notes": ["Within 1.5 eV of the Fermi level the density of states, per eV and atom and averaged over about 0.1 eV, is highest (0.43) at +0.55 eV. Within 1.5 eV of the Fermi level it is lowest (0.21) at the upper end of that range.", "The rest of the states lies in shells that aren't named, such as most elements' outer s, or in no orbital, as between the atoms. At the Fermi level it is so large that the named shells are a poor description. Most metals' empty p shells aren't projected on, so their neighbours' counts and shares take in part of that weight."]}, "run_times": {"this_property": ["Our DFT code, r²SCAN single point with density of states, 2 runs (13 atoms, 384 k-points, 2,156-point k-mesh for the density of states): 57 to 76 s each on 16 vCPUs (AMD EPYC).", "Of these, the runs added for the analysis of the shells (methods run: r²SCAN) used 15 vCPU-minutes.", "Of these, the runs added for the analysis of the Fermi level (methods run: r²SCAN) used 20 vCPU-minutes.", "A calculation may also rest on runs that weren't added for it."]}}